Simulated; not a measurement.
{"formula": "CaAg6Sn2", "space_group": "P4/mmm", "property": "Mössbauer parameters", "of": {"nucleus": "119Sn"}, "method": {"name": "r²SCAN", "program": "dft", "known_error": "In our tests its isomer shifts missed 27 measured ones by 0.12 mm/s on average, and its splittings were typically a quarter off, and too large for tin(II)."}, "notes": ["The parameters are for atoms at rest. Velocities are for the γ ray of 23.87 keV. The splitting has the sign of eQVzz, for the excited level's tabulated quadrupole moment Q of −132 mb (Stone, IAEA, INDC(NDS)-0833, 2021).", "The isomer shift is against CaSnO₃ or SnO₂, from the density at the nucleus by a straight line that is fitted to the measured shifts of 27 sites. How well it ranks similar crystals hasn't been tested.", "Spin–orbit coupling is left out, which can move the gradients at and beside Sn. In our tests it moved some heavy elements' by next to nothing, and Bi's in Bi₂Se₃ by over half.", "The remaining notes are on the crystal's structure and ground state.", "r²SCAN puts grey tin, the reference for Sn, about 0.1 eV per atom too far below white tin, the metal (against the real difference in Mehl et al., arXiv:2010.07168). So a metal's formation energy can be about 0.1 eV too high for each Sn atom, as our fit to measured intermetallics also finds, with a wide scatter. That changes its energy above the hull only where elemental Sn is a competing phase."], "values": {"sites": {"Sn": {"isomer_shift_mm_per_s": 1.87, "quadrupole_splitting_mm_per_s": -0.81, "Vzz_1e21_V_per_m2": 9.82, "asymmetry": 0, "Vzz_axis": "along c (towards a neighbouring Sn)"}}}, "structure": {"cell": {"a": 4.57, "c": 9.257}, "sites": [["Ca", "1a", 0, 0, 0], ["Ag", "1b", 0, 0, 0.5], ["Ag", "1d", 0.5, 0.5, 0.5], ["Ag", "4i", 0, 0.5, 0.3163], ["Sn", "2h", 0.5, 0.5, 0.1498]], "relaxed_in": "r²SCAN", "starting_structure": "a calculated one from the Alexandria database"}, "ground_state": {"method": "r²SCAN", "program": "dft", "energy_above_hull_meV_per_atom": 58, "magnetic_order": "none"}, "notes_on_the_results": {"notes": ["By Löwdin's projections, Sn's valence shell holds 1.49 s and 3.33 p electrons, of which the p orbital along the axis of Vzz holds 0.95 electrons, and the two across it 1.19 each on average. These counts move charge from anions to cations, so they compare only between sites with like neighbours, and to about 0.03 electron. In our tests such counts followed large changes of a gradient, but not always those of about 10%. In a few test crystals an s electron was worth about +3.6 mm/s of shift, and a p electron −0.4."]}, "run_times": {"this_property": ["r²SCAN single point with electric field gradients (9 atoms, 1,944 k-points): 21 s on 16 vCPUs (AMD EPYC).", "r²SCAN single point with electric field gradients (9 atoms, 968 k-points): 22 s on 4 vCPUs (AMD EPYC).", "r²SCAN single point (9 atoms, 486 k-points): 23 s on 4 vCPUs (AMD EPYC).", "Together these used 8.6 vCPU-minutes."]}}